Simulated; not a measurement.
{"property": "capture of carriers at a defect's level", "host": "zinc-blende GaP", "formula": "GaP", "space_group": "F-43m", "defect": "an interstitial P", "symbol": "P_i", "level": "(+1/0)", "method": "Every value is calculated by DFT, and not measured, in our plane-wave PAW DFT code. Each is under its method's name: the screened hybrid HSE06; DD-r²SCAN, which is r²SCAN with a share of 1/ε∞ = 0.107 of unscreened exact exchange; the middle-range hybrid HISS; or plain r²SCAN, whose gap is too narrow. The cell has 216 sites, on r²SCAN's lattice, with one mean-value k-point and smooth cutoffs centred on 300 eV (HSE06 and HISS) and 360 eV (DD-r²SCAN and r²SCAN). Each charge's start came from a search of many sites, shapes and spins in r²SCAN and HSE06. HSE06 relaxed those starts. To find two states that a downhill path joins, one charge's structure is then given the other charge and relaxed. Each method relaxed both states at those spins, and followed each along the line through the minima, with closed shells kept unpolarised. Lower electronic states were searched for at both minima's structures, and not at the other points. The points take a looser SCF tolerance than the default, which moved a test's energy by under 0.2 meV. Where the carrier leaves its orbital on the defect, the difference of the two curves is extended as a straight line. Levels have Kumagai and Oba's correction (Phys. Rev. B 89, 195205), and count from that method's own band edges. The ions beyond the cell are added, as a second vibration that a point charge displaces, to the relaxation energies, Huang–Rhys factors, light, barriers and cross-sections. Cross-sections follow Alkauskas, Yan and Van de Walle (Phys. Rev. B 90, 075202), on each method's anharmonic curves. All take HSE06's electron–phonon coupling with the bands within 26 meV of the edge, uncorrected for the cell's charge, and a point charge's Sommerfeld factor at HSE06's harmonic mean mass. That analysis is by our own code. There is no spin–orbit coupling, dispersion term, vibrational entropy or narrowing of the gap by vibrations.", "lab_check": {"result": "This kind missed most of the marks that were set before it was compared with measurements. Only its levels passed. The figures are HSE06's, mostly for Si, Ge and GaN, and no gate oxide or silicon nitride was checked.", "levels": "Passed in HSE06 and DD-r²SCAN, and missed in the other two. 55 of 57 were found, and missed by 0.13 eV on average (10% of the gap), and by up to 0.67. DD-r²SCAN's missed by 0.13, HISS's by 0.18 and r²SCAN's by 0.28. Differences within a host missed by 0.14 eV, which is 90% of their mean size, though those over 0.2 eV had the right sign in 93% of pairs. The only three in oxides (Ga₂O₃ and ZnO) were all about 0.4 eV too shallow (34 to 71% of their depth). HSE06's gaps of GaN and AlN are 8% too narrow, and the other hybrids' 5 to 16% too wide. Oxides' gaps may be further off.", "relaxation_energies": "Missed. 20 were too large by 0.17 eV on average (53% of the measured mean), as an offset and not a factor, and the other hybrids' were larger still. In GaN about 0.07 eV of that comes from how the measured ones are defined. Changes within a host were good to 28%, and those over 0.1 eV had the right sign in 96% of pairs. Ten phonon energies were 37% too low, largely as they leave out the ions beyond the cell.", "light": "Missed. All 16 energies were too low, by 0.45 eV on average (17%; DD-r²SCAN's missed by 12% and HISS's by 11%) and by up to 1.3 in ZnO, though changes over 0.2 eV within a host all had the right sign. Ten widths in GaN were within 11% on average, but their order was unreliable.", "cross_sections": "Missed badly. 30 of 44 got a value. The 16 that release under three times their relaxation energy were off by a median factor of 10, and by up to 10⁵. The other 14 were off by a median factor of about 6,000, and by up to 10¹⁰ or more, nearly all too low, as were all 7 at attractive centres.", "barriers": "Missed. The cross-sections' own had a value for only 11, which missed by 0.02 eV on average, or as much as their size. Of the 16 classical barriers on the curves, 8 were under 0.1 eV, and the rest were 0.12 to 2.3 eV. So a high barrier or a small cross-section here doesn't show that the real capture is slow."}, "known_error": "A random sample, of 69 levels of 25 defects, was repeated in HSE06 in a cell about twice as large, at one k-point. In gaps over 2 eV the levels moved by 0.3% of the gap on average, the relaxation energies by 1.5% of their mean and the barriers by 5% of theirs. In narrower gaps those were 1.3%, 7% and 27%, the last mostly in a few cases. Cross-sections typically moved under twofold, but at worst by over 10⁵ (in Ge). By the later, fuller set of those repeats, about one in nine distances between the minima, and one in seven Huang–Rhys factors, moved by 10% or more. Searching 26 crossings in all coordinates changed their barriers by about 20% of their mean, and lowered 5 by over 0.1 eV. In a small cell, VASP's HSE06 repeated 172 sums of the two relaxation energies to 0.3% of their mean in the wider gaps, and to 0.5% in the narrower. In one more it ended in another electronic state, and was 55% higher. A barrier that rests on an extended curve is rough. Searching 47 defects again, with three times the random moves, found a state that was over 0.1 eV lower at 5 of their 154 stable charges (3%), all in oxides.", "definitions": "Q is the mass-weighted distance along the straight line from the higher charge's minimum (x = 0) to the lower's (x = 1). A charge's relaxation energy is its energy at the other's structure above its own minimum. Its phonon energy is from the cell's curvature along Q about that minimum, and its Huang–Rhys factor counts the phonons in its relaxation. A barrier on the curves is the least classical energy at which the two states meet, with the carrier at its band's edge. Tunnelling or a crossing off the line can make a real activation energy far lower, and a repulsive centre's field adds to it. Marcus's is (released − λ)²/4λ, for the mean relaxation energy λ, where the two are within twofold. A capture is inverted if it releases more than the final charge's relaxation energy. Light's energies are vertical ones, between the level and that band's edge. They're given where they lie in the gap and both charges keep the carrier on the defect, and don't show that it glows. A width is at half height, for a Gaussian. It takes one vibration along the line for all those in the cell, and so is narrower than they would give wherever soft and stiff ones both take part. A cross-section is for direct capture by many phonons alone, into one final structure, and is the coefficient over √(3kT/m), with the density-of-states mass. It leaves out capture through excited or hydrogen-like states, other vibrations, Auger capture and light, so a real one can be far larger. The carrier is taken to be in its band, though many oxides trap holes by themselves. A host's atom between the sites, with an empty site beside it, has sometimes just swung aside by about 1 Å, with its bonds whole. A small v is a vacancy.", "notes_with_values_in_HSE06_unless_they_name_another_method": ["Some of these results are doubtful; see the notes after them."], "band_gap_eV": {"HSE06": 2.26, "DD-r²SCAN": 2.35, "HISS": 2.54, "r²SCAN": 1.85}, "level_above_valence_band_eV": {"HSE06": 0.45, "DD-r²SCAN": 0.41, "HISS": 0.56, "r²SCAN": 0.19}, "distance_between_the_minima_u½Å": {"HSE06": 4.49, "DD-r²SCAN": 4.46, "HISS": 4.71, "r²SCAN": 4.33}, "longest_move_of_an_atom_Å": {"HSE06": 0.35, "DD-r²SCAN": 0.35, "HISS": 0.36, "r²SCAN": 0.33}, "part_of_each_relaxation_energy_from_ions_beyond_the_cell_eV": 0.02, "states": [{"charge": 1, "net_spin_μB": 0, "structure_in_HSE06": "One P lies between the sites, with 1 P at 2.05 Å and 3 Ga at 2.32 to 2.65 Å. One P lies between the sites, with 1 P at 2.05 Å and 3 Ga at 2.32 to 2.65 Å. A 4-fold site of P is empty, 1.12 Å from the P and 1.12 Å from the P. Those two atoms are 2.05 Å apart.", "relaxation_energy_eV": {"HSE06": 0.25, "DD-r²SCAN": 0.24, "HISS": 0.29, "r²SCAN": 0.21}, "phonon_energy_meV": {"HSE06": 9, "DD-r²SCAN": 9, "HISS": 9, "r²SCAN": 8}, "Huang_Rhys_factor": {"HSE06": 25.0, "DD-r²SCAN": 25.0, "HISS": 29.0, "r²SCAN": 23.0}}, {"charge": 0, "net_spin_μB": 1, "structure_in_HSE06": "One P lies between the sites, with 1 P at 2.10 Å and 1 Ga at 2.23 Å. Of the host's other atoms, these have drawn apart: Ga–P from 2.36 to 3.70 Å.", "relaxation_energy_eV": {"HSE06": 0.26, "DD-r²SCAN": 0.25, "HISS": 0.32, "r²SCAN": 0.23}, "phonon_energy_meV": {"HSE06": 13, "DD-r²SCAN": 13, "HISS": 14, "r²SCAN": 13}, "Huang_Rhys_factor": {"HSE06": 19.0, "DD-r²SCAN": 18.0, "HISS": 21.0, "r²SCAN": 17.0}}], "electron_capture": {"reaction": "P_i(+1) + e⁻ → P_i(0)", "centre": "attractive", "energy_released_eV": {"HSE06": 1.81, "DD-r²SCAN": 1.94, "HISS": 1.99, "r²SCAN": 1.66}, "barrier_on_the_curves_eV": {"HSE06": "not found, as the level stops moving", "DD-r²SCAN": "not found, as the level stops moving", "HISS": "not found, as the level stops moving", "r²SCAN": "not found, as the level stops moving"}, "Marcus's_barrier_eV": {"HSE06": 2.38, "DD-r²SCAN": "over 2.5", "HISS": 2.33, "r²SCAN": 2.38}, "emitted_light_eV": {"HSE06": 1.55, "DD-r²SCAN": 1.69, "HISS": 1.67, "r²SCAN": 1.44}, "its_width_at_0_K_eV": {"HSE06": 0.12, "DD-r²SCAN": 0.11, "HISS": 0.12, "r²SCAN": 0.11}, "absorbed_light_that_frees_the_carrier_eV": {"HSE06": 2.06, "DD-r²SCAN": 2.18, "HISS": 2.28}, "no_cross_section": "The curves give none."}, "hole_capture": {"reaction": "P_i(0) + h⁺ → P_i(+1)", "centre": "neutral", "energy_released_eV": {"HSE06": 0.45, "DD-r²SCAN": 0.41, "HISS": 0.56, "r²SCAN": 0.19}, "barrier_on_the_curves_eV": {"HSE06": 0.07, "DD-r²SCAN": 0.05, "r²SCAN": 0.0}, "Marcus's_barrier_eV": {"HSE06": 0.04, "DD-r²SCAN": 0.03, "HISS": 0.05, "r²SCAN": 0.0}, "emitted_light_eV": {"HSE06": 0.2, "DD-r²SCAN": 0.17, "HISS": 0.26}, "its_width_at_0_K_eV": {"HSE06": 0.13, "DD-r²SCAN": 0.13, "HISS": 0.14}, "absorbed_light_that_frees_the_carrier_eV": {"HSE06": 0.71, "DD-r²SCAN": 0.67, "HISS": 0.87, "r²SCAN": 0.41}, "direct_multiphonon_cross_section_at_300_K_cm²": {"HSE06": 3e-16, "DD-r²SCAN": 5e-16, "HISS": 9.5e-17, "r²SCAN": 1.6e-15}, "its_range_among_the_hybrids_in_decades": 0.7, "in_HSE06": {"coupling_eV_per_u½Å": 0.0027, "coupling_taken_at": "P_i(+1)", "Sommerfeld_factor_at_300_K": 1.0, "coefficient_at_300_K_cm³_per_s": 4.2e-09, "cross_section_cm²": {"150 K": 1.5e-16, "450 K": 4.1e-16}, "its_activation_energy_near_300_K_eV": 0.02}}, "agreement_between_methods": {"the_level_lies": {"in the gap's lower half": "HSE06, DD-r²SCAN, HISS and r²SCAN"}, "the_electron's_capture_is": {"inverted": "HSE06, DD-r²SCAN, HISS and r²SCAN"}, "the_hole's_capture_is": {"inverted": "HSE06, DD-r²SCAN and HISS", "not inverted": "r²SCAN"}, "range_of_λ_among_the_hybrids_as_percent_of_its_mean": 21}, "atoms_in_HSE06": {"orbital_that_takes_the_carrier": "By Löwdin's projections at x = 0.5 and one k-point, which can make like atoms differ, it has 41% on P2 (mostly p) and 23% on P1 (mostly p), and 2% on the half of the atoms that is furthest from the defect.", "bonds_and_near_distances_that_change_most_Å_from_+1_to_0": ["Ga4–P1 2.649 → 2.412", "Ga3–P1 2.643 → 2.414", "Ga3–P2 2.644 → 2.786", "Ga4–P2 2.646 → 2.786", "P2–Ga2 2.322 → 2.231", "P2–P1 2.048 → 2.102"], "columns": "atom | place at x = 0, in Å from the defect's middle | move to x = 1, in Å | moments at x = 0 and 1, in μB | Bader charges likewise", "nearest_atoms": ["P1 | -0.72 -0.15 0.72 | 0.19 0.05 -0.19 | 0.00 0.13 | -0.42 -0.73", "P2 | 0.72 -0.15 -0.72 | 0.23 0.12 -0.23 | 0.00 0.45 | -0.42 -0.42", "Ga1 | -1.53 1.85 1.56 | 0.05 -0.08 -0.07 | 0.00 0.01 | 0.91 0.95", "Ga2 | 1.56 1.85 -1.53 | 0.08 0.12 -0.09 | 0.00 0.03 | 0.91 0.90", "Ga3 | 1.54 -1.26 1.53 | -0.18 0.04 0.00 | 0.00 0.03 | 0.94 0.99", "Ga4 | -1.53 -1.28 -1.53 | 0.00 0.06 0.18 | 0.00 0.03 | 0.95 0.99", "P3 | -2.84 0.35 2.84 | 0.04 -0.04 -0.04 | 0.00 0.00 | -0.96 -0.96", "P4 | 2.84 0.35 -2.84 | 0.07 0.04 -0.07 | 0.00 0.02 | -0.96 -0.94"]}, "curves_in_HSE06": {"columns": "x | Q in u½Å | the cell's energy in eV above its own minimum, of P_i(+1) | of P_i(0). Brackets mark a point that the curve leaves out, as one charge's electrons are changing their state there or before it, and a dash one that wasn't obtained.", "points": ["-2.55 | -11.44 | 2.616 | (3.078)", "-2.00 | -8.97 | 1.431 | (1.849)", "-1.47 | -6.62 | 0.675 | 1.080", "-0.84 | -3.77 | 0.177 | 0.569", "0.00 | 0.00 | 0.000 | 0.237", "0.25 | 1.12 | 0.012 | 0.155", "0.50 | 2.25 | 0.051 | 0.079", "0.75 | 3.37 | 0.119 | 0.023", "1.00 | 4.49 | 0.223 | 0.000", "1.64 | 7.37 | 0.712 | 0.206", "2.06 | 9.28 | 1.243 | 0.622", "2.55 | 11.47 | 2.071 | 1.398", "3.08 | 13.86 | (3.230) | 2.574"]}, "host_crystal": {"primitive_cell_Å": ["2.7260 -2.7260 0.0000", "-2.7260 0.0000 -2.7260", "2.7260 2.7260 0.0000"], "supercell_matrix": [[-3, -6, -3], [-3, 0, 3], [-3, 0, -3]], "nearest_image_Å": 16.4, "means_over_directions_in_r²SCAN": {"optical_permittivity": 9.38, "static_permittivity": 11.4, "mean_longitudinal_optical_phonon_meV": 49}, "masses_of_one_band_and_valley_in_HSE06": {"electron": {"density_of_states": 0.38, "harmonic_mean": 0.3}, "hole": {"density_of_states": 0.66, "harmonic_mean": 0.23}}}, "notes_on_the_results": {"notes_with_values_in_HSE06_unless_they_name_another_method": ["This P_i(+1) lies 0.71 eV above the lowest that was found at that charge, and so is metastable. The level between the two charges' lowest states is at 1.16 eV from the valence band's edge.", "In HSE06, DD-r²SCAN, HISS and r²SCAN the level stops moving along the line before it reaches the conduction band. An excited state, which an extended curve may follow, or other motions could still take it there, so this doesn't show that electrons are captured slowly.", "In this host bonds that should be equal can come out slightly unequal. "]}, "run_times": ["HSE06 relaxation and search for lower electronic states in our DFT code, 4 runs (217 atoms): 23 to 44 s each on one H100.", "HSE06 in our DFT code: both charges' relaxations, the points of both curves, and the searches for lower electronic states (217 atoms): 264 s on one H100.", "HSE06 relaxation of the perfect supercell, and band edges in the primitive cell, in our DFT code (216 atoms): 12 s on one H100.", "HSE06 electron–phonon couplings with the band edges in our DFT code (217 atoms): 265 s on one H100.", "DD-r²SCAN in our DFT code: both charges' relaxations, the points of both curves, and the searches for lower electronic states (217 atoms): 368 s on one H100.", "DD-r²SCAN relaxation of the perfect supercell, and band edges in the primitive cell, in our DFT code (216 atoms): 23 s on one H200.", "HISS in our DFT code: both charges' relaxations, the points of both curves, and the searches for lower electronic states (217 atoms): 315 s on one H100.", "HISS relaxation of the perfect supercell, and band edges in the primitive cell, in our DFT code (216 atoms): 26 s on one H100.", "r²SCAN in our DFT code: both charges' relaxations, the points of both curves, and the searches for lower electronic states (217 atoms): 2,354 s on 32 vCPUs (AMD EPYC 9755).", "r²SCAN relaxation of the perfect supercell, and band edges in the primitive cell, in our DFT code (216 atoms): 112 s on 32 vCPUs (Intel Xeon)."]}